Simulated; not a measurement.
{"formula": "CrNi5Rh2", "space_group": "Pbam", "property": "orbital make-up of the electronic states", "method": {"name": "r²SCAN, with Löwdin's projections of the states", "program": "our DFT code", "known_error": "In our tests on 61 crystals, our DFT code and VASP agreed within 0.05 eV on a centre and 1 point on a share nine times in ten, but another choice of orbitals often changes a share by 10 to 60% of itself, and typically moves a centre by 0.1 eV, or by 0.3 for an early metal's d and 0.7 for a metal's p."}, "notes": ["Our DFT code projects the states on free atoms' orbitals, made orthogonal by Löwdin's method, and our own script averages over energy, so counts and shares are approximate.", "A shell's centre is the mean energy of the middle 80% of its filled states, over all its element's atoms, and its marks are the means around their 10% and 90% points. Its count includes its share of the bonds, so a formally empty shell has one too.", "Energies are from the Fermi level, and states are counted down to −12 eV, or −17 for Cr 3d. A shell may have gaps between its marks, so its centre is a mean and needn't be a level. Weight in a distant band can pull a mark far out, and the centre too.", "Densities of states are of both spins, and are converged to about 5%, except beside narrow peaks and in dips. Those at the Fermi level are averaged over about 0.1 eV, so beside a steep edge they take in its tail.", "The rest of the states lies in shells that aren't named, such as most elements' outer s, or in no orbital, as between the atoms. Most metals' empty p shells aren't projected on, so their neighbours' counts and shares take in part of that weight.", "The remaining notes are on the crystal's structure and ground state.", "r²SCAN puts the magnetic metals Cr, Fe and Co too low in energy beside many of their compounds, so one that has been made can seem unstable, most of all where that element is among its competing phases.", "r²SCAN can give a metal moments that are too large, or that the real one lacks, and can choose the wrong order."], "values": {"filled_shells": {"Cr 3d": {"electrons_per_atom": 5.0, "centre_eV": -2.64, "lower_mark_eV": -4.9, "upper_mark_eV": -0.6}, "Ni 3d": {"electrons_per_atom": 8.8, "centre_eV": -2.29, "lower_mark_eV": -4.3, "upper_mark_eV": -0.7}, "Rh 4d": {"electrons_per_atom": 8.4, "centre_eV": -3.16, "lower_mark_eV": -5.2, "upper_mark_eV": -0.7}}, "states_at_the_fermi_level_per_eV_per_atom": 1.17, "mean_states_per_eV_per_atom_in_ranges_from_the_fermi_level": {"−1.5 to 0 eV": 1.57, "−0.3 to 0 eV": 1.05, "0 to 0.3 eV": 1.26, "0 to 1.5 eV": 0.79}, "shares_at_the_fermi_level_percent": {"Ni 3d": 62, "Rh 4d": 18, "Cr 3d": 12, "the rest": 7}, "states_at_the_fermi_level_per_eV_per_atom_of_its_element": {"Cr 3d": 1.11, "Ni 3d": 1.17, "Rh 4d": 0.86}}, "structure": {"cell": {"a": 5.128, "b": 10.25, "c": 3.573}, "sites": [["Cr", "2a", 0, 0, 0], ["Ni", "2c", 0, 0.5, 0], ["Ni", "4g", 0.0054, 0.2495, 0], ["Ni", "4h", 0.2419, 0.6281, 0.5], ["Rh", "4h", 0.2462, 0.8764, 0.5]], "relaxed_in": "r²SCAN", "starting_structure": "a calculated one from the Alexandria database"}, "ground_state": {"method": "r²SCAN", "program": "our DFT code", "energy_above_hull_meV_per_atom": 57, "magnetic_order": "ferrimagnetic"}, "notes_on_the_results": {"notes": ["Within 1.5 eV of the Fermi level the density of states, per eV and atom and averaged over about 0.1 eV, is highest (2.19) at −1.15 eV. Within 1.5 eV of the Fermi level it is lowest (0.43) at +1.15 eV."]}, "run_times": {"this_property": ["Our DFT code, r²SCAN single point with density of states (16 atoms, 280 k-points, 1,638-point k-mesh for the density of states, spin-polarised): 6.3 min on 16 vCPUs (Intel Xeon)."]}}